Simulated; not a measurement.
{"formula": "CsCdInCl6", "space_group": "P312", "property": "band gap", "method": {"name": "HSE06, without phonons or spin–orbit coupling, but for the values that name the coupling", "program": "dft"}, "values": {"band_gap_eV": 5.1, "gap_type": "direct", "valence_top_at": "Γ", "conduction_bottom_at": "Γ", "least_direct_gap_eV": 5.1, "band_gap_with_spin_orbit_eV": 5.08}, "structure": {"cell": {"a": 6.661, "c": 7.74}, "sites": [["Cs", "1a", 0, 0, 0], ["Cd", "1d", "1/3", "2/3", 0.5], ["In", "1f", "2/3", "1/3", 0.5], ["Cl", "6l", 0.373, 0.0111, 0.6903]], "relaxed_in": "r²SCAN+rVV10", "starting_structure": "a calculated one from the Alexandria database"}, "ground_state": {"method": "r²SCAN+rVV10", "program": "dft", "energy_above_hull_meV_per_atom": 31, "band_gap_eV": 4.3, "magnetic_order": "none"}, "notes_on_the_results": {"notes": ["The gap with spin–orbit coupling is HSE06's, less the 0.02 eV that the coupling takes from the gap in r²SCAN on this structure."], "on_the_method": {"known_error": "In our tests on ten ionic halides to which it gave 4 to 6 eV, HSE06 was 1.1 to 2.6 eV narrower than the measured band gap."}}, "run_times": {"this_property": ["HSE06 single point with band energies (9 atoms, 3×3×3 k-mesh, bands at 4 k-points): 14 s on 16 vCPUs (AMD EPYC).", "r²SCAN single point, 2 runs (9 atoms): 9 s (48 k-points) and 17 s (150 k-points) on 4 vCPUs (Intel Xeon).", "r²SCAN single point with band energies, 2 runs (9 atoms, 48 k-points): 8 s (bands at 14 k-points) and 19 s (bands at 34 k-points) on 4 vCPUs.", "r²SCAN+SOC single point with band energies (9 atoms, 48 k-points, with a search for the band edges over many further k-points): 17 s on 16 vCPUs (AMD EPYC).", "Together these used 12 vCPU-minutes.", "Of these, the runs added for a study of the band edges with spin–orbit coupling (methods run: r²SCAN, r²SCAN+SOC) used 8.1 vCPU-minutes.", "A calculation may also rest on runs that weren't added for it."]}}